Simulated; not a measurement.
{"what": "Decomposition of Co(tmeda)Cl2 in the gas", "formula": "CoC6H16N2Cl2", "abbreviations": {"tmeda": "tetramethylethylenediamine, C6H16N2"}, "about": "The first step by which one uncharged molecule falls into two, in the gas, which competes with atomic layer deposition. Routes of several steps, chains of radicals, reactions between molecules and those on surfaces weren't searched, and any of them can be far faster. The molecule is a precursor, a co-reactant or a possible by-product of a cycle that deposits a conductor, and may never have been made. Formulas show which atoms are joined, and no multiple bonds.", "method": {"program": "The DFT code, in Gaussian basis sets, with all electrons and scalar relativity (X2C), but for the values that are marked as in plane waves.", "search": "The learned potential OrbMol-v2 searched each species' shapes, conformers and spins. It also ranked the breaking of every bond outside a ring, and the usual eliminations, in which an atom or group moves through a ring of up to six to another that then leaves. It sought the saddles of up to six with low products. DFT followed the loss of each ligand from a metal, and what the potential found likeliest of the rest. Retro-ene steps, those that break two bonds of a ring, and most within one alkyl group weren't searched.", "structures": "The lowest few forms of each low spin, and the saddles, were relaxed in PBE0-D3(BJ), which also gave the harmonic vibrations. That used x2c-TZVPPall on C and H, and the energies' basis on other atoms.", "energies": "Single points on those structures, each with a search for lower electronic states, in x2c-TZVPPall (quadruple zeta from K on) with added diffuse functions, and with no counterpoise correction. Open shells are unrestricted, and so is a singlet where that lowers it. Each species has the spin that is lowest in ωB97M-V, which is the main method, and a saddle has the molecule's. ωB97M(2) is a double hybrid, which can fail badly for a partly filled d shell.", "CCSD(T)": "On restricted Hartree–Fock orbitals, in x2c-TZVPPall, plus MP2's change on going to x2c-QZVPPall with added diffuse functions. Hf to Hg instead have cc-pwCVTZ-PP and cc-pwCVQZ-PP, with core potentials. The valence is correlated, with any shells just under it. It isn't extrapolated to a complete basis.", "plane_waves": "Four functionals that are used on metals' surfaces are shown for comparison, and enter no rate. They are PAW single points on the same structures and spins, with 10 Å or more between periodic images, and cutoffs centred on 510 or 570 eV. RPBE has no dispersion, and optB88-vdW is close kin to rev-vdW-DF2, so their agreement shows little.", "thermal_terms": "An ideal gas of rigid rotors with unscaled harmonic vibrations, in one conformer. The entropy of modes under about 100 cm⁻¹ is damped by Grimme's formula. All the methods share these terms, and the spin–orbit shift.", "charges_and_bond_orders": "Intrinsic charges come from the DFT code's own form of intrinsic atomic orbitals, and bond orders are Wiberg–Mayer indices in similar orbitals.", "rates": "A channel with a saddle has transition-state theory's rate, with no tunnelling. One without is a rough ceiling, as no path was calculated: the equilibrium constant, times the rate at which its products would rejoin at every collision of hard spheres 5 Å across. That ceiling and kT/h cap every channel. A barrier to rejoining, a change of spin or the need to line up can make the real rate lower by powers of ten. Each is then slowed to 100 Pa of N2 by Lindemann and Hinshelwood's formula, with strong collisions and harmonic states. They're forward rates alone, and an error of 10 kJ/mol changes one 8-fold at 300 °C. The shared entropies' error can be tenfold too, and isn't in the spread."}, "check_against_measurements": "On 25 measured binding enthalpies of neutral ligands (mostly CO on transition metals, and amines and ethers on group 13), ωB97M-V is off by a mean of 13 kJ/mol (12%), and misses the marks that were set beforehand. A check on 9 measured activation energies (of β-hydride elimination from alkyls of B, Al and Ga, and of the decay of SiH4, Si2H6 and GeH4) missed its marks, as only 5 gave a saddle in PBE0. With ωB97M-V added for such saddles, 9 of the same cases give one, and ωB97M-V is off by a mean of 10 kJ/mol (6.3%), and most on Si2H6, whose saddle lies under its products. Its changes between like molecules are 83% off, and too few are clear for a verdict. On 30 measured transition metals' bond enthalpies (nearly all to F, Cl or methyl, and none of them to Zr or Hf), ωB97M-V is off by a mean of 18 kJ/mol (4.8%), and passes the marks that were set beforehand. Those had too few cases like this molecule's fastest channel to check it. Against 5 measured rates of silanes' and aluminium alkyls' eliminations at high pressure, the rates were off by a mean factor of 18.1 in ωB97M-V, 19.8 in PBE0-D3(BJ) and 86.0 in r²SCAN-D4. As free-energy barriers, in ωB97M-V, 8 differences between them of over 0.2 eV (0.68 on average) were 29% off, and 100% had the right sign. So ωB97M-V missed our pass mark (tenfold, with differences under 50% off and 85% right in sign). No transition metal's rate was checked, nor the slowing at low pressure.", "searched": {"starts_of_the_molecule": 34, "channels_ranked_by_the_learned_potential": 8, "saddles_sought": 1, "saddles_that_it_found": 1}, "doubts": ["Some of these results are doubtful; see the notes after them."], "channels": [{"reaction": "Co(tmeda)Cl2 → CoCl2 + tmeda", "how": "a ligand leaves the metal", "products_less_the_molecule": {"enthalpy_at_298_K_kJ_per_mol": {"ωB97M-V": 213.7, "PBE0-D3(BJ)": 211.0, "r²SCAN-D4": 209.6, "ωB97M(2)": 226.2, "CCSD(T)": 244.2}, "agreement": "They agree on its sign, and span 35 kJ/mol, or 16% of ωB97M-V's.", "the_same_in_plane_waves": {"rev-vdW-DF2": 186.5, "r²SCAN+rVV10": 214.7, "optB88-vdW": 193.3, "RPBE": 121.8}, "spin–orbit_shift_within_those_kJ_per_mol (only degenerate radicals' and atoms' first-order lowering)": -6.2, "PBE0-D3(BJ)_entropy_at_298_K_and_1_bar_J_per_mol_K": 174}, "ceiling_on_the_forward_rate_at_300_°C": {"log10_per_s_in_100_Pa_of_N2": {"ωB97M-V": -0.8, "PBE0-D3(BJ)": -0.5, "r²SCAN-D4": -0.4, "ωB97M(2)": -1.9, "CCSD(T)": -3.5}, "in_ωB97M-V": {"at_high_pressure": {"log10_per_s": -0.8, "Arrhenius_energy_kJ_per_mol": 210, "log10_of_the_prefactor_per_s": 18.4}, "log10_of_the_share_of_10_Pa_of_this_reactant_that_this_step_alone_would_split_at_equilibrium": -3.2}}}, {"reaction": "Co(tmeda)Cl2 → Co(CH3N(CH2)CH2CH2N(CH3)CH3)Cl + HCl", "how": "H moves from C to Cl, in a form in which a ligand has partly or wholly let go of the metal", "products_less_the_molecule": {"enthalpy_at_298_K_kJ_per_mol": {"ωB97M-V": 264.1, "PBE0-D3(BJ)": 261.2, "r²SCAN-D4": 251.1, "ωB97M(2)": 258.6, "CCSD(T)": 262.4}, "agreement": "They agree on its sign, and span 13 kJ/mol, or 5% of ωB97M-V's.", "the_same_in_plane_waves": {"rev-vdW-DF2": 226.8, "r²SCAN+rVV10": 253.3, "optB88-vdW": 235.0, "RPBE": 200.5}, "PBE0-D3(BJ)_entropy_at_298_K_and_1_bar_J_per_mol_K": 150}, "saddle": {"notes": "It's the lowest of 16 tries with the learned potential, refined in ωB97M-V. It was followed downhill to both sides in ωB97M-V. At the saddle these bonds of the molecule are already open: Co–Cl (3.14 Å). So it may join an isomer of the molecule to a complex of the products. The opening's own barrier wasn't calculated, which makes the rate a ceiling for this route, and another molecule's saddle may be of another kind. PBE0-D3(BJ) gave no saddle, so for this barrier the molecule's structure and vibrations are ωB97M-V's too. In ωB97M-V's enthalpy it lies below the separate products.", "over_the_molecule": {"enthalpy_at_298_K_kJ_per_mol": {"ωB97M-V": 236.0, "PBE0-D3(BJ)": 222.2, "r²SCAN-D4": 210.9, "ωB97M(2)": 232.7, "CCSD(T)": 233.4}, "agreement": "They agree on its sign, and span 25 kJ/mol, or 11% of ωB97M-V's.", "the_same_in_plane_waves": {"rev-vdW-DF2": 190.9, "r²SCAN+rVV10": 211.6, "optB88-vdW": 198.7, "RPBE": 188.8}, "ωB97M-V_entropy_at_298_K_and_1_bar_J_per_mol_K": -1}, "in_ωB97M-V": {"imaginary_wavenumber_cm⁻¹": 132, "breaking": [{"bond": "C–H", "length_Å": 1.781, "PBE0_order": 0.24}, {"bond": "Co–Cl", "length_Å": 3.14, "PBE0_order": 0.08}], "forming": [{"bond": "Cl–H", "length_Å": 1.387, "PBE0_order": 0.66}], "atoms_Å": "Co 0.000 0.000 0.000; C 2.061 0.638 2.147; H 1.248 0.571 2.868; H 2.470 -0.356 1.988; H 2.840 1.297 2.545; N 1.534 1.166 0.880; C 0.985 2.511 1.112; H 1.775 3.196 1.441; H 0.213 2.450 1.875; H 0.524 2.895 0.206; C 2.591 1.183 -0.144; H 3.386 1.887 0.130; H 3.027 0.184 -0.171; C 2.023 1.550 -1.508; H 2.766 1.314 -2.281; H 1.825 2.621 -1.564; N 0.770 0.846 -1.753; C 0.910 -0.627 -1.733; H 1.921 -0.938 -2.009; H 0.204 -1.074 -2.430; H 1.193 -1.732 -0.365; C 0.034 1.382 -2.890; H -0.926 0.878 -2.966; H 0.585 1.239 -3.827; H -0.149 2.447 -2.743; Cl 1.643 -2.605 0.614; Cl -1.926 0.403 0.925"}}, "ceiling_on_the_forward_rate_at_300_°C": {"log10_per_s_in_100_Pa_of_N2": {"ωB97M-V": -8.6, "PBE0-D3(BJ)": -7.4, "r²SCAN-D4": -6.3, "ωB97M(2)": -8.3, "CCSD(T)": -8.4}, "in_ωB97M-V": {"at_high_pressure": {"log10_per_s": -8.6, "Arrhenius_energy_kJ_per_mol": 238, "log10_of_the_prefactor_per_s": 13.1}, "log10_of_the_share_of_10_Pa_of_this_reactant_that_this_step_alone_would_split_at_equilibrium": -6.1}}}, {"reaction": "Co(tmeda)Cl2 → Co(tmeda)Cl + Cl", "how": "a ligand leaves the metal", "products_less_the_molecule": {"enthalpy_at_298_K_kJ_per_mol": {"ωB97M-V": 418.0, "PBE0-D3(BJ)": 423.4, "r²SCAN-D4": 410.1, "ωB97M(2)": 391.6, "CCSD(T)": 418.8}, "agreement": "They agree on its sign, and span 32 kJ/mol, or 8% of ωB97M-V's.", "the_same_in_plane_waves": {"rev-vdW-DF2": 379.7, "r²SCAN+rVV10": 411.7, "optB88-vdW": 378.6, "RPBE": 354.0}, "spin–orbit_shift_within_those_kJ_per_mol (only degenerate radicals' and atoms' first-order lowering)": -3.7, "PBE0-D3(BJ)_entropy_at_298_K_and_1_bar_J_per_mol_K": 141}, "ceiling_on_the_forward_rate_at_300_°C": {"log10_per_s_in_100_Pa_of_N2": {"ωB97M-V": -20.9, "PBE0-D3(BJ)": -21.4, "r²SCAN-D4": -20.2, "ωB97M(2)": -18.5, "CCSD(T)": -21.0}, "in_ωB97M-V": {"at_high_pressure": {"log10_per_s": -20.9, "Arrhenius_energy_kJ_per_mol": 416, "log10_of_the_prefactor_per_s": 16.9}, "log10_of_the_share_of_10_Pa_of_this_reactant_that_this_step_alone_would_split_at_equilibrium": -13.4}}}], "these_channels_together": {"conditions": "10 Pa of the vapour in 100 Pa of N2. In ωB97M-V at 300 °C the fastest is Co(tmeda)Cl2 → CoCl2 + tmeda, which has only a ceiling. It's for single molecules, with no oligomer counted.", "fastest_of_them_at_300_°C": "the same in every method", "log10_of_the_ceiling_on_the_forward_rate_per_s": {"100 °C": {"ωB97M-V": -11.1, "PBE0-D3(BJ)": -10.7, "r²SCAN-D4": -10.5, "ωB97M(2)": -12.8, "CCSD(T)": -15.4}, "200 °C": {"ωB97M-V": -4.8, "PBE0-D3(BJ)": -4.5, "r²SCAN-D4": -4.4, "ωB97M(2)": -6.2, "CCSD(T)": -8.2}, "300 °C": {"ωB97M-V": -0.8, "PBE0-D3(BJ)": -0.5, "r²SCAN-D4": -0.4, "ωB97M(2)": -1.9, "CCSD(T)": -3.5}, "400 °C": {"ωB97M-V": 2.1, "PBE0-D3(BJ)": 2.3, "r²SCAN-D4": 2.4, "ωB97M(2)": 1.1, "CCSD(T)": -0.3}}, "spread_across_methods_in_powers_of_ten": {"100 °C": 4.8, "200 °C": 3.8, "300 °C": 3.1, "400 °C": 2.7}, "°C_at_which_the_ceiling_on_the_forward_rate_reaches_0.01_per_s": {"ωB97M-V": 265, "PBE0-D3(BJ)": 260, "r²SCAN-D4": 255, "ωB97M(2)": 295, "CCSD(T)": 345}, "°C_at_which_Co(tmeda)Cl2 → CoCl2 + tmeda_alone_would_split_1%_of_10_Pa_of_its_reactant_at_equilibrium": {"ωB97M-V": 380, "PBE0-D3(BJ)": 375, "r²SCAN-D4": 370, "ωB97M(2)": 420, "CCSD(T)": 475}}, "species": [{"species": "Co(tmeda)Cl2", "spin_in_ωB97M-V": "quartet", "spins_relaxed_in_DFT": ["doublet", "quartet"], "in_PBE0-D3(BJ)": {"ligands": [{"ligand": "tmeda", "count": 1, "distances_Å": {"Co–N": [2.128, 2.128]}, "summed_bond_order": 0.46, "intrinsic_charge_e": 0.23}, {"ligand": "Cl", "count": 2, "distances_Å": {"Co–Cl": [2.201]}, "summed_bond_order": 0.48, "intrinsic_charge_e": -0.7}], "centre's_charge_e": {"intrinsic": 1.18, "Bader": 1.18}, "dipole_moment_D": 8.49, "highest_filled_level_eV": -6.47, "orbital_gap_eV": 5.11, "zero_point_energy_kJ_per_mol": 602.7, "entropy_at_298_K_J_per_mol_K": 511, "atoms_Å": "Co 0.000 0.000 0.000; C 2.170 0.373 2.043; H 1.420 0.390 2.832; H 2.382 -0.667 1.802; H 3.079 0.871 2.404; N 1.637 1.052 0.861; C 1.258 2.422 1.214; H 2.130 2.978 1.581; H 0.491 2.394 1.984; H 0.830 2.937 0.357; C 2.624 1.039 -0.228; H 3.407 1.787 -0.051; H 3.106 0.060 -0.222; C 1.971 1.287 -1.574; H 2.737 1.323 -2.359; H 1.466 2.254 -1.571; N 0.962 0.262 -1.880; C 1.591 -0.982 -2.329; H 2.151 -0.814 -3.258; H 0.821 -1.732 -2.497; H 2.257 -1.375 -1.565; C 0.040 0.743 -2.910; H -0.700 -0.028 -3.115; H 0.577 0.977 -3.837; H -0.484 1.625 -2.547; Cl 0.200 -2.113 0.583; Cl -1.755 1.327 0.028"}}, {"species": "CoCl2", "spin_in_ωB97M-V": "quartet", "spins_relaxed_in_DFT": ["doublet", "quartet"], "in_PBE0-D3(BJ)": {"ligands": [{"ligand": "Cl", "count": 2, "distances_Å": {"Co–Cl": [2.078]}, "summed_bond_order": 0.7, "intrinsic_charge_e": -0.57}], "centre's_charge_e": {"intrinsic": 1.14, "Bader": 1.13}, "atoms_Å": "Co 0.000 0.000 0.000; Cl 0.415 1.770 1.008; Cl -0.415 -1.770 -1.008"}}, {"species": "tmeda", "spin_in_ωB97M-V": "singlet", "in_PBE0-D3(BJ)": {"bond_lengths_Å": {"C–H": [1.09, 1.11], "C–N": [1.44], "C–C": [1.52]}, "atoms_Å": "C 0.000 0.000 0.000; H -0.021 0.986 -0.466; H 1.053 -0.241 0.235; H -0.374 -0.721 -0.727; N -0.846 0.006 1.168; C -0.493 1.071 2.072; H -0.558 2.032 1.558; H -1.186 1.090 2.915; H 0.531 0.969 2.477; C -0.865 -1.262 1.859; H 0.122 -1.498 2.304; H -1.560 -1.169 2.699; C -1.255 -2.452 1.000; H -0.426 -2.716 0.336; H -1.383 -3.313 1.686; N -2.425 -2.250 0.178; C -3.584 -1.845 0.934; H -3.871 -2.582 1.706; H -3.398 -0.884 1.413; H -4.431 -1.722 0.257; C -2.694 -3.422 -0.617; H -3.532 -3.230 -1.290; H -1.821 -3.671 -1.223; H -2.945 -4.308 -0.004"}}, {"species": "Co(tmeda)Cl", "spin_in_ωB97M-V": "triplet", "spins_relaxed_in_DFT": ["singlet", "triplet"], "other_low_spins'_electronic_energies_over_it_kJ_per_mol": {"broken-symmetry singlet": {"ωB97M-V": 62.2, "PBE0-D3(BJ)": 61.5, "r²SCAN-D4": 69.8, "ωB97M(2)": 47.4}}, "in_PBE0-D3(BJ)": {"ligands": [{"ligand": "tmeda", "count": 1, "distances_Å": {"Co–N": [2.075, 2.182]}, "summed_bond_order": 0.4, "intrinsic_charge_e": 0.17}, {"ligand": "Cl", "count": 1, "distances_Å": {"Co–Cl": [2.133]}, "summed_bond_order": 0.54, "intrinsic_charge_e": -0.68}], "centre's_charge_e": {"intrinsic": 0.51, "Bader": 0.6}, "atoms_Å": "Co 0.000 0.000 0.000; C -2.349 -1.720 -0.400; H -3.056 -2.534 -0.182; H -1.935 -1.870 -1.397; H -2.878 -0.768 -0.403; N -1.282 -1.664 0.592; C -1.850 -1.434 1.913; H -2.392 -0.489 1.902; H -1.049 -1.355 2.648; H -2.534 -2.242 2.212; C -0.441 -2.854 0.558; H 0.082 -2.924 1.513; H -1.033 -3.775 0.453; C 0.561 -2.762 -0.574; H 1.231 -3.633 -0.560; H 0.040 -2.771 -1.533; N 1.329 -1.511 -0.507; C 1.995 -1.265 -1.785; H 2.693 -2.079 -2.031; H 1.250 -1.180 -2.575; H 2.545 -0.328 -1.731; C 2.339 -1.574 0.553; H 1.869 -1.715 1.525; H 2.891 -0.637 0.580; H 3.041 -2.401 0.373; Cl -0.956 1.906 0.066"}}, {"species": "Cl", "spin_in_ωB97M-V": "doublet"}, {"species": "Co(CH3N(CH2)CH2CH2N(CH3)CH3)Cl", "spin_in_ωB97M-V": "quartet", "spins_relaxed_in_DFT": ["doublet", "quartet"], "other_low_spins'_electronic_energies_over_it_kJ_per_mol": {"doublet": {"ωB97M-V": 28.8, "PBE0-D3(BJ)": 33.0, "r²SCAN-D4": 3.6, "ωB97M(2)": -32.9}}, "in_PBE0-D3(BJ)": {"ligands": [{"ligand": "CH3N(CH2)CH2CH2N(CH3)CH3", "count": 1, "distances_Å": {"Co–C": [1.961], "Co–N": [2.133, 2.137]}, "summed_bond_order": 1.03, "intrinsic_charge_e": -0.37}, {"ligand": "Cl", "count": 1, "distances_Å": {"Co–Cl": [2.186]}, "summed_bond_order": 0.48, "intrinsic_charge_e": -0.7}], "centre's_charge_e": {"intrinsic": 1.08, "Bader": 1.01}, "atoms_Å": "Co 0.000 0.000 0.000; C 0.010 1.945 0.250; H -0.829 2.619 0.057; H 0.615 2.346 1.062; N 0.841 1.717 -0.944; C 2.196 2.217 -0.876; H 2.228 3.316 -0.898; H 2.781 1.830 -1.714; H 2.661 1.877 0.049; C 0.192 2.008 -2.204; H -0.017 3.085 -2.313; H 0.878 1.733 -3.009; C -1.117 1.249 -2.338; H -1.467 1.297 -3.379; H -1.881 1.717 -1.716; N -0.984 -0.138 -1.892; C -2.295 -0.764 -1.745; H -2.824 -0.814 -2.706; H -2.165 -1.773 -1.355; H -2.898 -0.191 -1.041; C -0.160 -0.926 -2.805; H 0.833 -0.487 -2.886; H -0.046 -1.931 -2.402; H -0.618 -0.975 -3.802; Cl 0.643 -2.042 0.443"}}, {"species": "HCl", "spin_in_ωB97M-V": "singlet", "in_PBE0-D3(BJ)": {"bond_lengths_Å": {"Cl–H": [1.28]}, "atoms_Å": "Cl 0.000 0.000 0.000; H -1.251 0.157 -0.211"}}], "relaxed_again_in_plane_waves": {"method": "From the same search, relaxed in rev-vdW-DF2 with the spin held, and with vibrations by finite differences. Its entropy is harmonic, at 1 bar, with softer modes raised to 50 cm⁻¹.", "species": [{"species": "Co(tmeda)Cl2", "in_rev-vdW-DF2": {"spin": "quartet", "entropy_at_298_K_J_per_mol_K": 521, "wavenumbers_cm⁻¹_(imaginary_as_negative)": "35 72 82 103 106 164 180 189 203 217 233 246 268 268 280 322 367 378 383 426 429 448 473 571 752 783 920 936 988 997 1010 1028 1035 1082 1083 1108 1146 1171 1199 1229 1230 1265 1269 1332 1362 1395 1396 1414 1420 1426 1427 1430 1436 1444 1446 1449 1449 1454 1456 2895 2896 2897 2900 2901 2908 2985 3004 3014 3014 3026 3026 3053 3054 3060 3061"}, "other_low_spins'_electronic_energies_over_it_kJ_per_mol": {"doublet": {"rev-vdW-DF2": 39.5, "r²SCAN+rVV10": 74.1, "optB88-vdW": 41.7, "RPBE": 66.8}}}]}, "notes_on_the_results": {"doubts": ["ωB97M-V's energy of Co(tmeda)Cl2 → CoCl2 + tmeda is 30 kJ/mol below CCSD(T)'s 259 (both electronic), so the main value is unsure.", "The DFT code warned of Co(tmeda)Cl in CCSD(T) (large singles), so that method's value is less sure.", "The methods disagree on the spin of Co(CH3N(CH2)CH2CH2N(CH3)CH3)Cl: the doublet is lower in ωB97M(2). Every value is for the quartet."]}, "run_times": ["search over shapes, conformers and spins, with the learned potential OrbMol-v2, 3 runs (25 to 27 atoms): 83 to 184 s each on 16 vCPUs (AMD EPYC).", "rev-vdW-DF2 relaxations and vibrations in plane waves, in the DFT code (27 atoms): 2,166 s on 16 vCPUs (AMD EPYC).", "single points in four functionals in plane waves, in the DFT code, 7 runs (25 to 27 atoms): 89 to 174 s each on 16 vCPUs (AMD EPYC).", "PBE0-D3(BJ) relaxations and vibrations, in the DFT code, 3 runs (25 to 27 atoms): 829 to 1,168 s each on 16 vCPUs (AMD EPYC).", "single points in four functionals, with PBE0's charges and bond orders, in the DFT code, 7 runs (25 to 27 atoms): 340 to 555 s each on 16 vCPUs (AMD EPYC).", "survey of the ways to fall apart, with the learned potential OrbMol-v2 (27 atoms): 72 s on 16 vCPUs (AMD EPYC).", "CCSD(T) in a triple-zeta basis, and MP2 in a quadruple-zeta one, in the DFT code, 5 runs (25 to 27 atoms): 170 to 456 s each on one H200.", "search over shapes, conformers and spins, with the learned potential OrbMol-v2, 3 runs (2 to 24 atoms): 6 to 73 s each on 4 vCPUs (AMD EPYC, Intel Xeon).", "PBE0-D3(BJ) relaxations and vibrations, in the DFT code, 3 runs (1 to 3 atoms): 5 to 628 s each on 4 vCPUs (AMD EPYC).", "single points in four functionals, with PBE0's charges and bond orders, in the DFT code, 3 runs (1 to 3 atoms): 4 to 97 s each on 4 vCPUs (AMD EPYC).", "CCSD(T) in a triple-zeta basis, and MP2 in a quadruple-zeta one, in the DFT code, 3 runs (1 to 3 atoms): 3 to 106 s each on 4 vCPUs (AMD EPYC).", "single points in four functionals in plane waves, in the DFT code, 4 runs (1 to 24 atoms): 42 to 276 s each on 8 vCPUs (AMD EPYC).", "PBE0-D3(BJ) relaxations and vibrations, in the DFT code (24 atoms): 111 s on 8 vCPUs (AMD EPYC).", "single points in four functionals, with PBE0's charges and bond orders, in the DFT code (24 atoms): 90 s on 8 vCPUs (AMD EPYC).", "CCSD(T) in a triple-zeta basis, and MP2 in a quadruple-zeta one, in the DFT code (24 atoms): 190 s on 32 vCPUs (AMD EPYC).", "search for a saddle point, with the learned potential OrbMol-v2 (27 atoms): 399 s on 16 vCPUs (AMD EPYC).", "PBE0-D3(BJ) saddle search and vibrations, in the DFT code (27 atoms): 880 s on 16 vCPUs (AMD EPYC).", "ωB97M-V saddle search, relaxations and vibrations, in the DFT code (27 atoms): 2,564 s on 16 vCPUs (AMD EPYC)."]}